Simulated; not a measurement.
{"formula": "CaTi2N3", "space_group": "Immm", "property": "optical response and colour of a metal", "method": {"name": "r²SCAN", "program": "dft", "known_error": "In our tests on 21 metals, its reflectance near 633 nm missed the measured one by 4 percentage points in the median, but by 19 to 28 in copper, TiN and AuAl₂, and in an earlier test by 38 in VN."}, "notes": ["The spectrum is that of independent particles, without local fields or spin–orbit coupling. The free electrons' damping isn't calculated, but taken as 0.1 eV. The transitions between bands are smeared by 0.1 eV, and their lifetimes, which would smooth peaks and dips, are left out.", "A reflectance is a flat surface's at normal incidence, and the colour is that of its mirror reflection in daylight. They and ε are means over polarisations. The film is free-standing and has that mean ε, and the sunlight is AM1.5G. The sphere is far smaller than the wavelength, and a value for a range is a mean over photon energy. The dip is the lowest clear local minimum from 390 to 750 nm, and its place is only rough.", "The lowest plasmon is taken as the first energy at which ε₁ rises through zero with an ε₂ under 2, or under 5 if that zero is sharp. The strongest peak of energy loss can lie far higher. Over 8 eV ε₁ often grazes zero, so the plasmon can be many eV wide, and another zero could have counted. Its energy hasn't been tested against measurement."], "values": {"unscreened_plasma_energy_of_free_electrons_eV": 2.89, "least_unscreened_plasma_energy_over_polarisations_eV": 2.48, "polarisation_of_plasmon_and_onset": "along b", "lowest_plasmon_eV": 12.62, "interband_onset_eV": 0.33, "reflectance_percent": {"450 nm": 27, "550 nm": 26, "633 nm": 26, "650 nm": 26}, "permittivity_at_633_nm": {"ε1": 4.9, "ε2": 5.2}, "dip_in_reflectance": {"wavelength_nm": 530, "reflectance_percent": 25}, "interband_ε2": {"0.5 eV": 5.9, "0.75 eV": 9.3, "1 eV": 12, "1.25 eV": 8.0, "1.5 eV": 8.1, "2 eV": 4.9, "3 eV": 6.2, "5 eV": 6.5}, "colour_CIELAB": {"L*": 58, "a*": 2, "b*": -2, "C*": 2}, "sunlight_absorbed_by_an_opaque_piece_percent": 67, "daylight_through_a_10_nm_film_percent": 58, "width_of_hyperbolic_range_eV": 0.0, "absorption_of_a_small_sphere_in_water_um2_per_um3": {"400 to 700 nm": 11, "700 to 1350 nm": 10}, "mean_interband_ε2_from_800_to_2500_nm": 9.2}, "structure": {"cell": {"a": 3.328, "b": 4.156, "c": 10.284}, "sites": [["Ca", "2a", 0, 0, 0], ["Ti", "4i", 0, 0, 0.3121], ["N", "2c", 0.5, 0.5, 0], ["N", "4j", 0.5, 0, 0.2024]], "relaxed_in": "r²SCAN", "starting_structure": "a calculated one from the Alexandria database"}, "ground_state": {"method": "r²SCAN", "program": "dft", "energy_above_hull_meV_per_atom": 28, "magnetic_order": "none"}, "notes_on_the_results": {"notes": ["The free electrons' plasma energy is 2.89 eV (2.8 along a, 3.4 along b and 2.5 along c). The plasmon is given for light polarised along b, where the crystal conducts best. That polarisation's ε₁ first rises through zero at 1.00 eV, but with an ε₂ of 8.3 that is too damped to count as a plasmon. The lowest zero that is sharp, or has little loss, is the plasmon at 12.62 eV.", "Up to 8 eV, the mean ε₂ of the transitions between bands has local peaks of 13 at 0.9 eV, 8.8 at 3.7 eV and 7.2 at 6.8 eV. For light polarised along b, the ε₂ of the transitions between bands first reaches 1 at 0.33 eV. A clear window, in which it stays under 1 just above the plasmon, is looked for only where the plasmon lies under 5 eV.", "At 633 nm, depending on the polarisation, it reflects 22% along a, 30% along b and 26% along c, a contrast of 8 points.", "Between 0.5 and 5 eV, a small sphere of it in water absorbs with its most prominent peak at 1.60 eV, where its cross-section for each volume is 13 μm² per μm³ and ε is 1.1 + 5.7i for the polarisation that absorbs most. By 5 eV that cross-section has risen further, to 49. The sphere's plasmon needs ε₁ near −3.5 and a small ε₂.", "From 0.58 eV to 1.44 eV, ε₁ is negative for one polarisation and positive for another, and that is the widest of several such stretches. But to count as hyperbolic it has to be larger in size than ε₂ in both, and no such range is 0.05 eV wide. Within that stretch it comes nearest at 0.73 eV, where ε is 8.1 + 14i along a, −7.0 + 11i along b and 5.5 + 8.3i along c."]}, "run_times": {"this_property": ["r²SCAN single point with independent-particle optics (6 atoms, 972 k-points, 486-point k-mesh for the optics, 64 bands, k·p interpolation between the k-points): 46 s on 4 vCPUs (AMD EPYC)."]}}